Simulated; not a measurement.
{"formula": "HfTi6Sn4", "space_group": "R-3m", "property": "magnetic moments under pressure", "method": {"name": "r²SCAN, from cells of slightly less and more volume with the shape and atoms relaxed, at 0 K", "program": "dft", "known_error": "In our tests of r²SCAN on three strongly magnetic metals, the net moment's fall with pressure was within 12% of the measured one in two of them, but three times too small in YFe₂, and in 29 crystals whose d ln m/d ln V was 1 or more, another meta-GGA found no magnetic order in half, and typically differed by a factor of two in the rest."}, "notes": ["The values leave out spin–orbit coupling.", "The remaining notes are on the crystal's structure and ground state.", "r²SCAN can give a metal moments that are too large, or that the real one lacks, and can choose the wrong order."], "caution": "Some of these results are doubtful; see the notes after them.", "values": {"log_moment_slope_with_log_volume": null, "hydrostatic_bulk_modulus_GPa": 110}, "structure": {"cell": {"a": 5.727, "c": 22.515}, "sites": [["Hf", "3a", 0, 0, 0], ["Ti", "18h", 0.1622, 0.8378, 0.439], ["Sn", "6c", 0, 0, 0.1259], ["Sn", "6c", 0, 0, 0.332]], "relaxed_in": "r²SCAN", "starting_structure": "a calculated one from the Open Quantum Materials Database"}, "ground_state": {"method": "r²SCAN", "program": "dft", "energy_above_hull_meV_per_atom": 14, "magnetic_order": "antiferromagnetic", "kind_of_order_is_decided_in_this_method": false}, "notes_on_the_results": {"notes": ["With 2% less and more volume (steps of 0.02 in ln V), and the shape and atoms relaxed, in the same magnetic order, the pressure changes by +2.30 and −2.09 GPa, which is a bulk modulus of 110 GPa. Each 1% of volume changes a by 0.37% and c by 0.25%.", "The integral of the spin density's size, which is 0.53 μB per atom, changes by −4.46% when squeezed and by +5.37% when stretched, but some spins turn over, so no slope is given.", "The remaining notes are on the crystal's structure and ground state.", "The magnetic order is undecided, since the lowest states are too close to rank with confidence."]}, "run_times": {"this_property": ["r²SCAN relaxation in a fixed cell, 7 runs (22 atoms, 338 k-points, spin-polarised): from 38 s (3 steps) to 3.0 min (4 steps) on 16 vCPUs, summing to 9.4 min."]}}